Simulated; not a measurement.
{"formula": "Ba2GeSb4S10", "space_group": "P4_2/mbc", "property": "point defect", "of": {"defect": "Al on Ge's site"}, "method": {"name": "r²SCAN+rVV10 supercell at one k-point, searched from several starting structures in PBEsol, corrected for its size, and set against HSE06's band edges", "program": "VASP 6.6.1, with our DFT code for the band edges and the permittivity, and pydefect 0.10.1 for the correction", "known_error": "Twenty-four acceptors' levels were 0.26 eV from measured ones on average, and mostly too deep; formation energies were 0.5 eV off for Schottky and Frenkel pairs, nearly all in halides, and a like calculation of neutral oxygen vacancies was 0.8 eV off."}, "notes": ["Charges from +1 to −1 were calculated, in a supercell of 68 atoms whose images lie 11.4 Å apart. There, at one mean-value k-point, away from Γ, VASP relaxed ten defect structures with PBEsol, and then, with r²SCAN+rVV10, the best at each charge that the defect held. A relaxation stops, often at its first step in the second functional, once it is predicted to gain under 4 meV more in the first or 8 meV in the second, and that gain is counted. One that runs out of steps may have up to 50 meV left. The size correction (after Kumagai and Oba) uses a static permittivity of 18 to 26 by axis.", "Only the nearest neighbours are listed, so longer bonds may be left out.", "The remaining notes are on the crystal's structure and ground state.", "The gap in r²SCAN+rVV10 is typically 20 to 30% too narrow, by our tests."], "structure": {"cell": {"a": 11.393, "c": 13.569}, "sites": [["Ba", "8g", 0.2334, 0.7334, 0.25], ["Ge", "4b", 0, 0, 0.25], ["Sb", "8h", 0.039, 0.845, 0], ["Sb", "8h", 0.1309, 0.4126, 0], ["S", "8h", 0.2306, 0.7437, 0], ["S", "16i", 0.0192, 0.1531, 0.3492], ["S", "16i", 0.021, 0.3185, 0.1335]], "relaxed_in": "r²SCAN+rVV10", "starting_structure": "a measured one from the Crystallography Open Database"}, "values": {"host_band_gap_eV": 1.85, "stable_charges": [0, -1], "transition_levels": [{"charges": "0/-1", "above_valence_band_eV": 0.03, "below_conduction_band_eV": 1.83, "kind": "shallow acceptor"}], "formation_energy_with_fermi_level_at_valence_band_top_eV": {"+1": 1.39, "0": 1.07, "-1": 1.1}, "formation_energy_with_fermi_level_in_mid_gap_eV": 0.17, "growth_for_these_energies": {"favours_the_defect": "most", "chemical_potentials_from_elements_at_0_K_eV": {"Al": -3.32, "Ge": -1.35}, "in_equilibrium_with": ["elemental S", "solid Sb₂S₃ from the Materials Project", "solid BaSb₂S₄ from the Materials Project", "solid BaAl₂S₄ from OQMD"]}}, "ground_state": {"method": "r²SCAN+rVV10", "program": "our DFT code", "energy_above_hull_meV_per_atom": 0, "magnetic_order": "none"}, "notes_on_the_results": {"notes": ["Aligned by the mean electrostatic potential, HSE06's valence-band top lies 0.27 eV below r²SCAN+rVV10's, and its conduction-band bottom 0.18 eV above r²SCAN+rVV10's, whose gap is 1.41 eV with the supercell's settings. These values leave out spin–orbit coupling, which hardly changes the ground state's gap. Unless it is said below, a deep level stays put while those edges move, so its depth changes by that edge's shift.", "The level (0/−1) is shallow: no deeper state of its hole was found by a search that began in PBEsol, and a hydrogen-like model with a calculated band mass of 0.88 free-electron masses binds it by roughly 0.029 eV. No positive state was found to be stable in the gap (though the crossing (+1/−1) lies only 0.15 eV inside the valence band).", "At a charge of −1, it has 4 S at 2.24 Å, where Ge had 4 S at 2.21 Å.", "At a charge of +1 it or the atoms near it can rearrange, but the best such structure that was found misses being stable by 0.32 eV where it comes nearest: it has 4 S at 2.16 to 2.28 Å, where Ge had 4 S at 2.21 Å, and lies 0.6 Å off the site, and 2 S atoms have moved 0.7 to 0.9 Å off their sites, and two S have formed a bond of 2.15 Å.", "With the Fermi level less than 0.76 eV below the conduction-band bottom its energy is below zero, so it would form until it had pushed the Fermi level back."]}, "run_times": {"this_property": ["Our DFT code, r²SCAN single point, 2 runs (68 atoms): 13 s (8 k-points) and 27 s (36 k-points) on 16 vCPUs (AMD EPYC).", "Our DFT code, r²SCAN single point with band energies, 3 runs (68 atoms): from 19 s (8 k-points, bands at 3 k-points) to 44 s (8 k-points, bands at 21 k-points) on 16 vCPUs (AMD EPYC), summing to 94 s.", "Our DFT code, HSE06 single point (68 atoms, 2 k-points): 6.5 min on 32 vCPUs (AMD EPYC).", "Our DFT code, r²SCAN DFPT Γ-point phonons, permittivity and Born charges with their ground state (68 atoms, 3×3×3 k-mesh, further k-points of its own for the field's response): 12 min on 16 vCPUs (AMD EPYC).", "pydefect, finite-size charge corrections, 12 runs: 2 to 3 s each on 4 vCPUs, summing to 30 s.", "Its runs, timed or not, include those on the perfect crystal, and any on an element, but not those behind its hull of competing phases."]}}